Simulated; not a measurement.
{"formula": "NH3SO3", "space_group": "Pbca", "property": "electric field gradients and quadrupole couplings", "method": {"name": "r²SCAN+rVV10", "program": "dft", "known_error": "In our tests on 74 crystals, 83 quadrupole couplings of various elements lay typically 10% from the measured ones, and within 25% four times in five, though small ones can be far off."}, "notes": ["The gradients are for atoms at rest. Vzz is the tensor's principal value of largest size. A coupling is the size of eQVzz/h, for the isotope's tabulated quadrupole moment Q (Stone, IAEA, INDC(NDS)-0833, 2021). A site's number counts its element's sites in the structure's order.", "Our tests had no ²H, and no ¹⁴N in a molecule. Where water or a CH₃, NH₃ or NH₄ group turns, a measured coupling is an average, and can be far smaller.", "The remaining notes are on the crystal's structure and ground state.", "In a crystal of molecules, the gap in r²SCAN+rVV10 was typically 35 to 45% narrower than by G₀W₀ in our tests."], "caution": "The crystal's structure or ground state is in some doubt; see the notes after the results.", "values": {"sites": {"N": {"Vzz_1e21_V_per_m2": 1.76, "asymmetry": 0.11, "Vzz_axis": "towards a neighbouring S", "isotope": "14N", "quadrupole_coupling_size_MHz": 0.871, "highest_NQR_line_MHz": 0.676}, "H1": {"Vzz_1e21_V_per_m2": 2.74, "asymmetry": 0.04, "isotope": "2H", "quadrupole_coupling_size_MHz": 0.19, "highest_NQR_line_MHz": 0.144}, "H2": {"Vzz_1e21_V_per_m2": 2.8, "asymmetry": 0.02, "isotope": "2H", "quadrupole_coupling_size_MHz": 0.193, "highest_NQR_line_MHz": 0.146}, "H3": {"Vzz_1e21_V_per_m2": 2.84, "asymmetry": 0.04, "isotope": "2H", "quadrupole_coupling_size_MHz": 0.196, "highest_NQR_line_MHz": 0.149}, "S": {"Vzz_1e21_V_per_m2": 7.53, "asymmetry": 0.08, "isotope": "33S", "quadrupole_coupling_size_MHz": 12.6, "highest_NQR_line_MHz": 6.32}, "O1": {"Vzz_1e21_V_per_m2": 12.4, "asymmetry": 0.25, "isotope": "17O", "quadrupole_coupling_size_MHz": 7.67, "highest_NQR_line_MHz": 2.27}, "O2": {"Vzz_1e21_V_per_m2": 12.3, "asymmetry": 0.34, "isotope": "17O", "quadrupole_coupling_size_MHz": 7.6, "highest_NQR_line_MHz": 2.23}, "O3": {"Vzz_1e21_V_per_m2": 12.3, "asymmetry": 0.23, "isotope": "17O", "quadrupole_coupling_size_MHz": 7.64, "highest_NQR_line_MHz": 2.27}}}, "structure": {"cell": {"a": 7.962, "b": 9.199, "c": 7.926}, "sites": [["N", "8c", 0.2384, 0.0785, 0.0384], ["H", "8c", 0.145, 0.5724, 0.0953], ["H", "8c", 0.1948, 0.5251, 0.5142], ["H", "8c", 0.2507, 0.6334, 0.9255], ["S", "8c", 0.0905, 0.1713, 0.1677], ["O", "8c", 0.0531, 0.6794, 0.4435], ["O", "8c", 0.0713, 0.0736, 0.3092], ["O", "8c", 0.1737, 0.1929, 0.7028]], "relaxed_in": "r²SCAN+rVV10", "starting_structure": "a calculated one from the Materials Project"}, "ground_state": {"method": "r²SCAN+rVV10", "program": "dft", "energy_above_hull_meV_per_atom": 23, "magnetic_order": "none"}, "notes_on_the_results": {"notes": ["Among the atoms of N, Vzz lies along 4 different directions.", "By Löwdin's projections, N's p orbital along the axis of Vzz holds 1.37 electrons, and the two across it 1.42 each on average. These counts move charge from anions to cations, so they compare only between sites with like neighbours, and to about 0.03 electron. In our tests an imbalance of under 0.2 electron followed the gradient poorly.", "The remaining notes are on the crystal's structure and ground state.", "Learned potentials relaxed some other structures of this formula and put them higher, and DFT didn't calculate them, so one may still be lower."]}, "run_times": {"this_property": ["r²SCAN+rVV10 single point with electric field gradients (64 atoms, 72 k-points): 19 s on 16 vCPUs (Intel Xeon).", "r²SCAN+rVV10 single point (64 atoms, 72 k-points): 17 s on 16 vCPUs (AMD EPYC).", "Together these used 9.6 vCPU-minutes."]}}